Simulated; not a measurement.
{"formula": "CuAlTeSe", "space_group": "Cc", "property": "point defect", "of": {"defect": "Cu on Al's site"}, "method": {"name": "r²SCAN supercell at one k-point, searched from several starting structures in PBEsol, corrected for its size, and set against HSE06's band edges", "program": "VASP 6.6.1, with our DFT code for the band edges and the permittivity, and pydefect 0.10.1 for the correction"}, "notes": ["Charges from +2 to −4 were calculated, in a supercell of 48 atoms whose images lie 10.8 Å apart. There, at one mean-value k-point, away from Γ, VASP relaxed 23 defect structures with PBEsol, and then, with r²SCAN, the best at each charge that the defect held. A relaxation stops, often at its first step in the second functional, once it is predicted to gain under 4 meV more in the first or 8 meV in the second, and that gain is counted. One that runs out of steps may have up to 50 meV left. The size correction (after Kumagai and Oba) uses a static permittivity of 9.6 to 9.9 by axis.", "The remaining notes are on the crystal's structure and ground state.", "r²SCAN puts Cu's and Ag's filled d levels too high, so such a compound's gap is typically 0.6 to 1.1 eV too narrow, and can close."], "caution": "Some of these results are doubtful; see the notes after them.", "structure": {"cell": {"a": 8.228, "b": 8.225, "c": 7.037, "beta": 124.99}, "sites": [["Cu", "4a", 0, 0.1375, 0], ["Al", "4a", 0.0245, 0.3869, 0.499], ["Te", "4a", 0.1355, 0.1218, 0.7498], ["Se", "4a", 0.1385, 0.3758, 0.2491]], "relaxed_in": "r²SCAN", "starting_structure": "a calculated one from the Open Quantum Materials Database"}, "values": {"host_band_gap_eV": 2.16, "stable_charges": [0, -1, -2], "further_charges_may_be_stable": true, "transition_levels": [{"charges": "0/-1", "above_valence_band_eV": null, "below_conduction_band_eV": null}, {"charges": "-1/-2", "above_valence_band_eV": 1.28, "below_conduction_band_eV": 0.88}], "formation_energy_with_fermi_level_at_valence_band_top_eV": {"0": null, "-1": 1.27, "-2": 2.55, "-3": 5.67}, "formation_energy_with_fermi_level_in_mid_gap_eV": 0.19, "growth_for_these_energies": {"favours_the_defect": "most", "chemical_potentials_from_elements_at_0_K_eV": {"Cu": -0.05, "Al": -1.39}, "in_equilibrium_with": ["the phases into which the crystal would decompose, in its place", "solid CuAlTe₂ from the Materials Project", "solid CuTe from our own calculations"]}, "opposite_growth": {"chemical_potentials_from_elements_at_0_K_eV": {"Cu": 0.0, "Al": -1.06}, "in_equilibrium_with": ["the phases into which the crystal would decompose, in its place", "elemental Cu", "solid CuAlSe₂ from the Materials Project", "solid CuAlTe₂ from the Materials Project", "solid Al₂TeSe₂ (structure by analogy)"], "adds_to_formation_energy_eV": 0.27}, "unpaired_electrons": {"0": 2, "-1": 1, "-2": 0}}, "ground_state": {"method": "r²SCAN", "program": "our DFT code", "energy_above_hull_meV_per_atom": 16, "magnetic_order": "none"}, "notes_on_the_results": {"notes": ["Aligned by the mean electrostatic potential, HSE06's valence-band top lies 0.59 eV below r²SCAN's, and its conduction-band bottom 0.06 eV above r²SCAN's, whose gap is 1.52 eV with the supercell's settings. These values leave out spin–orbit coupling, which narrows the ground state's gap by 0.05 eV. Unless it is said below, a deep level stays put while those edges move, so its depth changes by that edge's shift.", "It isn't clear whether one of its orbitals shifts with a band edge from r²SCAN to HSE06, which leaves its acceptor level (between 0.17 and 0.75 eV above the valence-band top) unsettled.", "At a charge of −2, it has 2 Se at 2.41 Å and 2 Te at 2.57 Å, where Al had 2 Se at 2.43 Å and 2 Te at 2.62 Å. At a charge of −1, with one unpaired electron and 38% of the atoms' spin on two Cu and one Te, it has 2 Se at 2.41 Å and 2 Te at 2.58 Å, where Al had 2 Se at 2.43 Å and 2 Te at 2.62 Å. At a charge of 0, with two unpaired electrons and 39% of the atoms' spin on two Cu, two Te and one Se, it has 2 Se at 2.41 Å and 2 Te at 2.59 Å, where Al had 2 Se at 2.43 Å and 2 Te at 2.62 Å.", "These energies put the crystal 16 meV per atom above its competing phases of other formulas, which is within the functional's error, so it is taken as level with them, which narrows the chemical potentials' range or fixes them.", "The following capture's numbers are only for information, and aren't settled, since its level may in truth be shallow. At a charge of −2 the defect can capture a hole from the valence-band top, which frees 1.28 eV. The atoms then move, by 1.0 amu^½ Å in mass-weighted distance, and give 0.06 eV to phonons, so the emission peaks at 1.22 eV. Of that relaxation, 0.04 eV is the correction for the cell's size, mostly for the ions' polarisation beyond it. The motion and its forces are only those within the cell. They relax too little within the cell for the phonons' energy to be told from noise, but by a classical estimate the band is 0.13 eV wide at half its height at 300 K. As it came, that energy is 33 meV, for a Huang–Rhys factor of 1.9, which is only for information. The two states' parabolas cross 6.0 eV up, which is the classical barrier to capture without light. Any error in HSE06's gap passes into these energies.", "At a charge of −4 at least one starting structure didn't settle, or rearranged the whole cell, and is left out. Where Cu has a partly filled d or f shell, its levels are less sure, since r²SCAN misplaces such a shell.", "Where this defect's charge is −3 or −4, an atom has left its site, or a carrier lies some way off, so the defect has no clear centre. The size correction's point charge is then put at whichever of several places, among the defect's parts, makes the correction largest. One point charge describes so extended a defect only roughly, so those energies and their levels are less sure.", "These numbers aren't settled, and are only for information. With the Fermi level at the valence-band top, the formation energy came out at 1.30 eV at a charge of +1 and 0.52 eV at 0. Counted from the valence-band top, the runs put the level (0/−1) at 0.75 eV.", "With the Fermi level near enough to the conduction-band bottom its energy may be below zero, and if so it would form until it had pushed the Fermi level back.", "The size correction reaches 1.6 eV, so the energy at a charge of −3 is less sure. The depth of the level (−1/−2) is nearly all the valence-band top's move to HSE06's and the size correction, so it may in truth be shallow. Each charge's spin was chosen at a k-point that splits degenerate levels, and in PBEsol unless another came close there, so a higher one may be the true one. Only the nearest neighbours are listed, so longer bonds may be left out.", "At one or more charges, the potentials at the distant atoms, on which the correction for the supercell's size is aligned, disagree among themselves. So that correction is unusually uncertain there, and the values that it's likeliest to spoil aren't given."], "on_the_method": {"known_error": "This sort of defect wasn't checked systematically, but donors' levels deeper than 0.1 eV were 0.4 eV from measured ones on average, and anion vacancies' 0.6 eV; formation energies were 0.5 eV off for Schottky and Frenkel pairs, nearly all in halides, and a like calculation of neutral oxygen vacancies was 0.8 eV off."}}, "run_times": {"this_property": ["Our DFT code, r²SCAN single point (8 atoms, 60 k-points): 10 s on 4 vCPUs (Intel Xeon).", "Our DFT code, HSE06 single point with band energies (8 atoms, 60 k-points, bands at 3 k-points): 89 s on 16 vCPUs (Intel Xeon).", "Our DFT code, r²SCAN single point with band energies (8 atoms, 100 k-points, bands at 4 k-points): 20 s on 4 vCPUs (Intel Xeon).", "Our DFT code, r²SCAN DFPT Γ-point phonons, permittivity and Born charges with their ground state (8 atoms, 75 k-points, 320-point k-mesh for the density and further k-points of its own for the field's response): 83 s on 16 vCPUs (AMD EPYC).", "pydefect, finite-size charge corrections, 33 runs: 2 to 4 s each on 4 vCPUs, summing to 80 s.", "Its runs, timed or not, include those on the perfect crystal, and any on an element, but not those behind its hull of competing phases."]}}